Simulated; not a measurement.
{"formula": "SrCaO2", "space_group": "I4_1/amd", "property": "point defect", "of": {"defect": "interstitial Ca"}, "method": {"name": "HSE06 supercell at one k-point, with the atoms held where r²SCAN left them after a search in PBEsol, and corrected for its size", "program": "VASP 6.6.1, with our DFT code for the band gap and the permittivities, and pydefect 0.10.1 for the correction"}, "notes": ["Charges from +2 to 0 were calculated, in a supercell of 64 atoms whose images lie 10.0 Å apart. There, at one mean-value k-point, away from Γ, VASP relaxed four defect structures with PBEsol, and then, with r²SCAN, the best at each charge that the defect held. A relaxation stops, often at its first step in the second functional, once it is predicted to gain under 4 meV more in the first or 8 meV in the second, and that gain is counted. One that runs out of steps may have up to 50 meV left. The size correction (after Kumagai and Oba) uses a static permittivity of 16 to 22 by axis.", "Only its likeliest places were calculated, so a lower one may have been missed. Only the nearest neighbours are listed, so longer bonds may be left out.", "The remaining notes are on the crystal's structure and ground state.", "The gap in r²SCAN is typically 20 to 30% too narrow, by our tests."], "caution": "Some of these results are doubtful; see the notes after them.", "values": {"host_band_gap_eV": 5.02, "stable_charges": null, "transition_levels": [{"charges": "+2/+1", "above_valence_band_eV": null, "below_conduction_band_eV": null}, {"charges": "+1/0", "above_valence_band_eV": null, "below_conduction_band_eV": null}]}, "structure": {"origin_choice": 2, "cell": {"a": 5, "c": 9.926}, "sites": [["Sr", "4a", 0, 0.75, 0.125], ["Ca", "4b", 0, 0.25, 0.375], ["O", "8e", 0, 0.25, 0.1351]], "relaxed_in": "r²SCAN", "starting_structure": "a calculated one from the Alexandria database"}, "ground_state": {"method": "r²SCAN", "program": "our DFT code", "energy_above_hull_meV_per_atom": 35, "magnetic_order": "none"}, "notes_on_the_results": {"notes": ["VASP then ran HSE06 on two of the defect's structures and on the perfect cell, with the atoms held. Those are the states that were stable in r²SCAN or might become so, and the hybrid hasn't tested any other charge. The valence-band top is the perfect cell's highest level, moved by r²SCAN's step from its k-point to the true top, and the gap of 5.0 eV is HSE06's by our DFT code.", "As the Fermi level rises through the gap, the defect's charge seems to go from +2 to +1, then 0. (+2/+1) isn't settled: at a charge of +1, the search for a trapped electron found only one that has at most a quarter of its orbital on any one atom, and whose depth this method can't give. Such a carrier can still be a small polaron that one atom shares with its neighbours. By r²SCAN or r²SCAN+rVV10, with the self-interaction taken out, most that we examined had over two thirds of their orbital on seven atoms. (+1/0) isn't settled: at a charge of +1, the search for a trapped electron found only one that has at most a quarter of its orbital on any one atom, and whose depth this method can't give. It isn't known whether the defect can turn negative.", "Counting from the valence-band top, the study from r²SCAN's energies, in the same gap, has (+2/+1) not settled; (+1/0) not settled. Not all of that study's levels are settled.", "At a charge of +2, it has 4 O at 2.14 to 2.17 Å.", "In HSE06 some of the charge is in a band at a charge of +1, so that state is left out.", "These further numbers aren't settled. A state at a charge of +1 isn't counted, since some of the charge is in a band. If it is counted, then by HSE06's own states, at +2 and +1, (+2/+1) lies 0.09 eV below the conduction-band bottom. The energy of an electron in a wide orbital depends on the cell. At its one k-point, the perfect crystal's lowest empty level lies 0.45 eV above the conduction-band bottom, and the electron gains up to 0.13 eV by exchange with itself.", "HSE06 often makes so wide a gap too narrow, by a few tenths of an eV or, in the widest, by over 2 eV, so levels may lie further from one edge or both than is given, and one just inside the true gap may be missed.", "The remaining notes are on the crystal's structure and ground state.", "Another structure of this formula, one from Alexandria in space group R-3m, lies 6 meV per atom below the crystal."], "on_the_method": {"known_error": "This sort of defect wasn't checked systematically, but donors' levels deeper than 0.1 eV were 0.3 eV from measured ones on average, and anion vacancies' 0.5 eV."}}, "run_times": {"this_property": ["Our DFT code, r²SCAN single point (8 atoms, 75 k-points): 4 s on 4 vCPUs (AMD EPYC).", "Our DFT code, HSE06 single point with band energies (8 atoms, 75 k-points, bands at 1 k-point): 17 s on 16 vCPUs (AMD EPYC).", "Our DFT code, r²SCAN single point with band energies (8 atoms, 147 k-points, bands at 4 k-points): 5 s on 4 vCPUs (AMD EPYC).", "Our DFT code, r²SCAN DFPT Γ-point phonons, permittivity and Born charges with their ground state (8 atoms, 75 k-points, further k-points of its own for the field's response): 26 s on 4 vCPUs (AMD EPYC).", "pydefect, finite-size charge corrections, 12 runs: 2 to 5 s each on 4 vCPUs, summing to 35 s.", "Its runs, timed or not, include those on the perfect crystal, and the semilocal search for the defect's structures."]}}